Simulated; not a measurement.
{"formula": "TiPd2CuAu", "space_group": "P2_1/m", "property": "Mössbauer parameters", "of": {"nucleus": "197Au"}, "method": {"name": "r²SCAN", "program": "dft", "known_error": "Those of linear gold(I) were 11 to 38% too small, and those of square-planar gold(III) up to 1.9 mm/s off, most of all where the measured one is near zero."}, "notes": ["Spin–orbit coupling is left out, which can move the gradients at and beside Au. In our tests it moved some heavy elements' by next to nothing, and Bi's in Bi₂Se₃ by over half.", "The line was fitted to shifts from −1.47 to +2.45 mm/s, so one outside that range may be further off."], "values": {"sites": {"Au": {"isomer_shift_mm_per_s": null, "quadrupole_splitting_mm_per_s": 0.72, "Vzz_1e21_V_per_m2": 6.32, "asymmetry": 0.69, "Vzz_axis": "along b"}}}, "structure": {"cell": {"a": 6.198, "b": 3.834, "c": 6.241, "beta": 90.9}, "sites": [["Ti", "2e", 0.2302, 0.25, 0.2517], ["Pd", "2e", 0.046, 0.25, 0.8561], ["Pd", "2e", 0.8482, 0.25, 0.4514], ["Cu", "2e", 0.6517, 0.25, 0.0515], ["Au", "2e", 0.4567, 0.25, 0.6735]], "relaxed_in": "r²SCAN", "starting_structure": "a calculated one from the Alexandria database"}, "ground_state": {"method": "r²SCAN", "program": "dft", "energy_above_hull_meV_per_atom": 47, "magnetic_order": "none"}, "notes_on_the_results": {"notes": ["The parameters are for atoms at rest. Velocities are for the γ ray of 77.3 keV. The splitting has the sign of eQVzz, for the ground level's tabulated quadrupole moment Q of +547 mb (Stone, IAEA, INDC(NDS)-0833, 2021).", "At Au the isomer shift comes out as +3.27 mm/s.", "By Löwdin's projections in the DFT code, Au's d orbitals hold 9.65 electrons, and dxy + dx²−y² − (dxz + dyz)/2 − dz² is 0.00, with z along the axis of Vzz. These counts move charge from anions to cations, so they compare only between sites with like neighbours, and to about 0.03 electron. A positive imbalance makes Vzz more positive, but uneven p orbitals, which aren't counted, often outweigh it.", "The isomer shift is against a source in Pt, from the density at the nucleus by a straight line that is fitted to the measured shifts of 12 sites. It misses those by nearly a fifth of their range, so the shift isn't given as a value."]}, "run_times": {"this_property": ["r²SCAN single point with electric field gradients (10 atoms, 2,700 k-points): 93 s on 16 vCPUs (Intel Xeon).", "r²SCAN single point with electric field gradients on a coarser k-mesh as a check (10 atoms, 1,260 k-points): 81 s on 4 vCPUs (Intel Xeon).", "r²SCAN single point (10 atoms, 576 k-points): 16 s on 16 vCPUs (AMD EPYC).", "Together these used 34 vCPU-minutes."]}}